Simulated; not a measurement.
{"formula": "Cs2PaCl2F4", "space_group": "C2/m", "property": "effective masses", "method": {"name": "r²SCAN+rVV10 without spin–orbit coupling or phonons, as the bare bands' conductivity masses, averaged over each edge's carriers at 300 K", "program": "The DFT code and BoltzTraP2 26.3.1"}, "notes": ["A carrier's mass is the harmonic mean over directions.", "The distance to the next band is the least at one k-point, among the states within 0.1 eV of the edge.", "A density-of-states mass is that of one band with both spins which would hold as many carriers.", "The moments are held in their order, which a real crystal may have lost at 300 K. Another order, even of nearly the same energy, can halve or double a heavy mass.", "Values are capped at 50 mₑ. A heavier mass is only rough, and the interpolation's noise can make it far too light.", "In reality an actinide's 5f bands are much changed by spin–orbit coupling and by correlation, which are left out, so the figures for any edge that is made of them are only a rough guide.", "Coordinates of k are in the reciprocal axes of the conventional cell.", "The remaining notes are on the crystal's structure and ground state.", "Few compounds of Pa have been made, so a missing competing phase is likelier than usual.", "A partly filled 5f shell has several states in r²SCAN, and a calculation can end in one that is up to 0.1 eV per atom above the lowest, with another gap and another ranking of the magnetic orders.", "r²SCAN puts the filled 5f levels of protactinium too high and the empty ones too low, so the real gap may be much wider than r²SCAN's, as it was by 1.5 to 2 eV in our tests of three dioxides.", "With spin–orbit coupling a gap in r²SCAN+rVV10 is usually too narrow, so it needn't be nearer the real one than the gap without.", "r²SCAN+rVV10 can choose the wrong magnetic order, or give one to a crystal that really has none."], "caution": "Some of these results are doubtful; see the notes after them.", "structure": {"cell": {"a": 13.156, "b": 6.847, "c": 5.104, "beta": 93.48}, "sites": [["Cs", "4i", 0.3629, 0, 0.302], ["Pa", "2a", 0, 0, 0], ["Cl", "4i", 0.1832, 0, 0.7728], ["F", "8j", 0.0571, 0.2383, 0.2447]], "relaxed_in": "r²SCAN+rVV10", "starting_structure": "a calculated one from the Alexandria database"}, "values": {"electron_mass_mₑ": "over 50", "electron_masses_by_direction_mₑ": {"along a": "over 50", "along b": "over 50", "normal to the ab plane": "over 50"}, "electron_density_of_states_mass_mₑ": 17, "effective_density_of_conduction_states_at_300_K_per_cm3": 1.7e+21, "conduction_bottom_at": "near k = (0.89, 0, 0.18)", "distance_to_the_next_conduction_band_of_its_spin_eV": 0.17, "distance_to_the_conduction_bottom_of_the_other_spin_eV": 0.32, "hole_mass_mₑ": "over 50", "hole_masses_by_direction_mₑ": {"along c": 27, "normal to the bc plane": "over 50", "along b": "over 50"}, "hole_density_of_states_mass_mₑ": 18, "effective_density_of_valence_states_at_300_K_per_cm3": 1.9e+21, "valence_top_at": "zone-boundary point k = (1, 0, 0)", "distance_to_the_next_valence_band_of_its_spin_eV": "over 3", "distance_to_the_valence_top_of_the_other_spin_eV": "over 3"}, "ground_state": {"method": "r²SCAN+rVV10", "program": "dft", "energy_above_hull_meV_per_atom": 75, "magnetic_order": "ferromagnetic", "kind_of_order_is_decided_in_this_method": false}, "notes_on_the_results": {"notes": ["The conduction band comes within 0.02 eV of its bottom at the zone-boundary point k = (1, 0, 0) too.", "Electrons, whose edge lies at a point near k = (0.89, 0, 0.18): 55 mₑ along a, 100 along b and 770 normal to the ab plane, with a harmonic mean of 100. Their band comes within 0.02 eV of that edge at the zone-boundary point k = (1, 0, 0), where the gap counts as direct. Their density-of-states mass, that of one band with both spins which would hold as many carriers as all their valleys do, is 16.8 mₑ. At the edge's own wavevector, the next band of its spin lies 0.22 eV higher. Among the states within 0.1 eV of the edge, that vertical distance falls to about 0.17 eV. The other spin's edge lies about 0.32 eV higher.", "Holes, whose edge lies at the zone-boundary point k = (1, 0, 0): 26.7 mₑ along c, 4000 normal to the bc plane and 11000 along b, with a harmonic mean of 79. Their density-of-states mass, that of one band with both spins which would hold as many carriers as all their valleys do, is 17.6 mₑ. At the edge's own wavevector, the next band of its spin lies 4.21 eV lower. Among the states within 0.1 eV of the edge, that vertical distance falls to about 4.13 eV. The other spin's edge lies about 4.19 eV lower.", "The gap of these bands, 1.42 eV, is well under HSE06's, 3.59, so their edges may be other states than the real ones, or have other shapes.", "The remaining notes are on the crystal's structure and ground state.", "The ground state's moments on protactinium are the spins alone, without the orbital moments that spin–orbit coupling brings. The real moments on protactinium, and their order, may be quite different, or they may vanish.", "The magnetic order is undecided, since the lowest states are too close to rank with confidence."], "on_the_method": {"known_error": "We have no test on magnets or on bands as narrow as its electrons' and holes', whose masses depend strongly on the functional, and whose real carriers often hop as small polarons."}}, "run_times": {"this_property": ["r²SCAN+rVV10 single point with band energies, 5 runs (9 atoms, 192 k-points, spin-polarised): from 7 s (bands at 36 k-points) to 34 s (bands at 320 k-points) on 16 vCPUs, summing to 89 s.", "BoltzTraP2, band interpolation and Boltzmann transport (9 atoms, 6 bands, 70 irreducible k-points): 5 s on 4 vCPUs (AMD EPYC).", "Together these used 24 vCPU-minutes."]}}